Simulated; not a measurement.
{"formula": "CuMgScS3", "space_group": "P2_1/m", "property": "refractive index and optical absorption", "method": {"name": "r²SCAN by independent particles, moved to HSE06's gap, without excitons, local fields, phonons or spin–orbit coupling", "program": "dft", "known_error": "In our tests on 54 crystals with direct gaps over 1.2 eV, it missed the refractive index measured below the gap by 3% on average, while Abbe numbers were about a quarter too high, and absorption near the edge was often only half the measured."}, "notes": ["The onsets share the error of HSE06's gap. In our tests on 80 compounds of Cu or Ag, HSE06 missed the measured gap by 0.35 eV on average, and was usually too narrow.", "Coordinates of k are in the reciprocal axes of the conventional cell.", "The remaining notes are on the crystal's structure and ground state.", "r²SCAN puts Cu's and Ag's filled d levels too high, so such a compound's gap is typically 0.6 to 1.1 eV too narrow, and can close."], "caution": "Some of these results are doubtful; see the notes after them.", "structure": {"cell": {"a": 7.115, "b": 3.599, "c": 8.578, "beta": 102.02}, "sites": [["Cu", "2e", 0.0931, 0.25, 0.0827], ["Mg", "2e", 0.2163, 0.25, 0.7737], ["Sc", "2e", 0.6811, 0.25, 0.6718], ["S", "2e", 0.0686, 0.25, 0.3416], ["S", "2e", 0.5879, 0.25, 0.3533], ["S", "2e", 0.7326, 0.25, 0.9809]], "relaxed_in": "r²SCAN", "starting_structure": "a calculated one from the Open Quantum Materials Database"}, "values": {"refractive_index_at_long_wavelengths": 2.63, "electronic_permittivity": 6.93, "refractive_index_at_589_nm": 2.87, "refractive_index_at_589_nm_by_polarisation": {"at 31° from c": 2.76, "along b": 2.88, "at 43° from a": 2.98}, "birefringence_at_long_wavelengths": 0.119, "birefringence_at_589_nm": 0.224, "abbe_number": null, "onset_of_direct_absorption_at_1_per_μm_eV": 2.51, "onset_above_band_gap_eV": 1.04, "onset_of_direct_absorption_at_10_per_μm_eV": 3.18, "direct_absorption_at_589_nm_per_μm": 0.091, "efficiency_of_an_ideal_solar_cell_0.5_μm_thick_by_direct_absorption_percent": 8.9}, "ground_state": {"method": "r²SCAN", "program": "dft", "energy_above_hull_meV_per_atom": 109, "magnetic_order": "none"}, "notes_on_the_results": {"notes": ["Every transition is moved up by 0.76 eV, which makes the least direct gap 1.49 eV, as in HSE06. That is also its band gap, to within 0.02 eV.", "The transition across r²SCAN's least direct gap, at the zone-boundary point k = (0, 0, 0.5), is forbidden or nearly so: its Kane energy 2|p|²/m is under 0.01 eV. The first transition at that point whose mean Kane energy is 1 eV or more lies 1.94 eV higher.", "Direct absorption that is under 1 per μm, but can still matter in a thick piece, begins at the least direct gap of 1.49 eV.", "Some polarisation reaches 1 per μm at 2.21 eV, and at 2.69 eV all of them do, a spread of 0.48 eV. The first polarisation lies at 44° from a and the last at 10° from c, 68° apart.", "Up to 8 eV, the mean ε₂, smoothed by 0.1 eV, has peaks of 8.3 at 3.6 eV, 7.4 at 5.6 eV and 8.8 at 6.8 eV.", "Light of 589 nm lies above the direct gap, so the index there is the real part of a complex one, which we haven't tested and which can change fast with the wavelength. The mean index rises by 0.2318 from 656 to 486 nm, for an Abbe number of 8.1, which doesn't count, since the crystal absorbs at or near those wavelengths.", "Sunlight (AM1.5G) offers 30.1 mA/cm² above the band gap of 1.47 eV, of which a film 500 nm thick on a mirror, with no reflection at its front, absorbs 8.5. With only the radiative loss of a perfect absorber with that gap, a film's efficiency would be 8.9%. That is as uncertain as the absorption near the edge.", "The shift exceeds the gap that it corrects, so the strength of the absorption near the edge is uncertain."]}, "run_times": {"this_property": ["HSE06 single point with band energies (12 atoms, 80 k-points, bands at 3 k-points): 29 s on 16 vCPUs (AMD EPYC).", "r²SCAN single point with independent-particle optics (12 atoms, 150 k-points, 75-point k-mesh for the optics, 111 bands, k·p interpolation between the k-points): 63 s on 4 vCPUs (AMD EPYC).", "r²SCAN single point with independent-particle optics (12 atoms, 150 k-points, 1 k-point for the optics, 27 empty bands): 28 s on 4 vCPUs (AMD EPYC).", "Together these used 14 vCPU-minutes."]}}